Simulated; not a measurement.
{"formula": "SrPbHg2F8", "space_group": "I-4m2", "property": "band gap", "method": {"name": "HSE06, without phonons or spin–orbit coupling, but for the values that name the coupling", "program": "dft", "known_error": "In our tests on 150 semiconductors to which it gave 1 to 4 eV, HSE06 missed the measured gap by 0.3 eV on average, and was up to about 1 eV too narrow in ionic ones."}, "notes": ["HSE06's band edges were sought on its k-mesh, at points where the ground state's bands lie at or near their edges, and where its own levels pointed to a narrower gap. So a place that symmetry doesn't fix is usually taken from those bands, and is only rough.", "The change that spin–orbit coupling makes to the gap is from HSE06 made self-consistent with it.", "In our tests on five halides of Tl or Pb, HSE06's gap with the coupling was 0.4 to 1.0 eV narrower than the measured one.", "Coordinates of k are in the reciprocal axes of the conventional cell."], "structure": {"cell": {"a": 5.707, "c": 11.354}, "sites": [["Sr", "2a", 0, 0, 0], ["Pb", "2c", 0, 0.5, 0.25], ["Hg", "2b", 0, 0, 0.5], ["Hg", "2d", 0, 0.5, 0.75], ["F", "16j", 0.2387, 0.252, 0.624]], "relaxed_in": "r²SCAN", "starting_structure": "a calculated one from the Alexandria database"}, "values": {"band_gap_eV": 3.72, "gap_type": "indirect", "valence_top_at": "zone-boundary point k = (0.5, 0.5, 0.5)", "conduction_bottom_at": "Γ", "least_direct_gap_eV": 4.41, "least_direct_gap_at": "near k = (0.4, 0, 0)", "band_gap_with_spin_orbit_eV": 3.7, "least_direct_gap_with_spin_orbit_eV": 4.36}, "ground_state": {"method": "r²SCAN", "program": "dft", "energy_above_hull_meV_per_atom": 5, "band_gap_eV": 2.72, "band_gap_with_spin_orbit_eV": 2.71, "magnetic_order": "none"}, "run_times": {"this_property": ["HSE06 single point with band energies, 2 runs (12 atoms): 11 s (16 k-points, bands at 2 k-points) and 35 s (75 k-points, bands at 5 k-points) on 16 vCPUs (Intel Xeon).", "HSE06+SOC single point with band energies (12 atoms, 16 k-points, bands at 2 k-points): 1.8 min on 16 vCPUs (Intel Xeon).", "Together these used 40 vCPU-minutes."]}}